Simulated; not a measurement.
{"series": "The ions of PH₃₋ₙ(NMe2)ₙ, in the gas", "what_changes": "the number of H ligands that NMe2 replaces, n", "about": "These values are gathered from the members' own records, and the series may have further members that aren't given here. A pair of members is compared in the methods that have both. The methods disagree on it if two put it in opposite orders, each by more than any stated margin, and it's otherwise too close to tell if one is within that margin. Signs are counted likewise. A percentage is null where the mean size is within the margin. Agreement between methods doesn't show that they're right.", "quantities": [{"quantity": "the vertical ionisation energy, in eV", "methods_and_checks": ["Single points in PySCF, in a triple-zeta basis with diffuse functions (quadruple zeta for CCSD(T)), on ωB97X-D3(BJ) structures, with a shared spin–orbit shift and, unless the value is vertical, zero-point energy. A member may never have been made. The check that follows covers only the members that are marked as within it. On 58 measured vertical ionisation energies of main-group molecules (all closed-shell, and mostly halides, hydrides and organics), ωB97M-V is off by a mean of 0.14 eV (1.3%), which passes the limit of 3% that was set beforehand, as do its trends."], "members": [{"member": "PH3", "note": "It's within the check.", "ωB97M-V": 10.55, "PBE0-D3(BJ)": 10.45, "r²SCAN-D4": 10.41, "B2GP-PLYP-D3(BJ)": 10.44, "CCSD(T)": 10.56}, {"member": "PH2(NMe2)", "ωB97M-V": 8.73, "PBE0-D3(BJ)": 8.58, "r²SCAN-D4": 8.48, "B2GP-PLYP-D3(BJ)": 8.73, "CCSD(T)": 8.81}, {"member": "P(NMe2)3", "ωB97M-V": 7.56, "PBE0-D3(BJ)": 7.34, "r²SCAN-D4": 7.12, "B2GP-PLYP-D3(BJ)": 7.5, "CCSD(T)": 7.6}], "agreement": {"margin": 0.05, "all methods": {"on_each_member's_sign": {"agree": 3, "disagree": 0}, "on_each_pair's_order": {"agree": 3, "disagree": 0}}, "PBE0-D3(BJ) against ωB97M-V": {"on_each_member's_sign": {"agree": 3, "disagree": 0}, "on_each_pair's_order": {"agree": 3, "disagree": 0}, "mean_difference": -0.157, "mean_absolute_difference_as_percent_of_the_mean_size": 1.8, "mean_absolute_difference_in_changes_between_members_as_percent_of_their_mean_size": 4.0}, "r²SCAN-D4 against ωB97M-V": {"on_each_member's_sign": {"agree": 3, "disagree": 0}, "on_each_pair's_order": {"agree": 3, "disagree": 0}, "mean_difference": -0.277, "mean_absolute_difference_as_percent_of_the_mean_size": 3.1, "mean_absolute_difference_in_changes_between_members_as_percent_of_their_mean_size": 10.0}, "B2GP-PLYP-D3(BJ) against ωB97M-V": {"on_each_member's_sign": {"agree": 3, "disagree": 0}, "on_each_pair's_order": {"agree": 3, "disagree": 0}, "mean_difference": -0.0567, "mean_absolute_difference_as_percent_of_the_mean_size": 0.6, "mean_absolute_difference_in_changes_between_members_as_percent_of_their_mean_size": 3.7}, "CCSD(T) against ωB97M-V": {"on_each_member's_sign": {"agree": 3, "disagree": 0}, "on_each_pair's_order": {"agree": 3, "disagree": 0}, "mean_difference": 0.0433, "mean_absolute_difference_as_percent_of_the_mean_size": 0.5, "mean_absolute_difference_in_changes_between_members_as_percent_of_their_mean_size": 2.3}}}, {"quantity": "the adiabatic ionisation energy, in eV", "methods_and_checks": ["Single points in PySCF, in a triple-zeta basis with diffuse functions (quadruple zeta for CCSD(T)), on ωB97X-D3(BJ) structures, with a shared spin–orbit shift and, unless the value is vertical, zero-point energy. A member may never have been made. Each ion has the lowest form that any start reached. Other isomers weren't searched for, and may lie lower. The check that follows covers only the members that are marked as within it. On 34 measured adiabatic ionisation energies of main-group molecules (mostly small hydrides, halides and alkyls, and none of Ga, In, Sn or Zn), ωB97M-V is off by a mean of 0.16 eV (1.6%), which passes the limit of 3% that was set beforehand, as do its trends."], "members": [{"member": "PH3", "ωB97M-V": 9.85, "PBE0-D3(BJ)": 9.72, "r²SCAN-D4": 9.68, "B2GP-PLYP-D3(BJ)": 9.68, "CCSD(T)": 9.81}, {"member": "PH2(NMe2)", "ωB97M-V": 7.84, "PBE0-D3(BJ)": 7.66, "r²SCAN-D4": 7.56, "B2GP-PLYP-D3(BJ)": 7.75, "CCSD(T)": 7.88}, {"member": "P(NMe2)3", "ωB97M-V": 6.8, "PBE0-D3(BJ)": 6.53, "r²SCAN-D4": 6.43, "B2GP-PLYP-D3(BJ)": 6.62, "CCSD(T)": 6.78}], "agreement": {"margin": 0.05, "all methods": {"on_each_member's_sign": {"agree": 3, "disagree": 0}, "on_each_pair's_order": {"agree": 3, "disagree": 0}}, "PBE0-D3(BJ) against ωB97M-V": {"on_each_member's_sign": {"agree": 3, "disagree": 0}, "on_each_pair's_order": {"agree": 3, "disagree": 0}, "mean_difference": -0.193, "mean_absolute_difference_as_percent_of_the_mean_size": 2.4, "mean_absolute_difference_in_changes_between_members_as_percent_of_their_mean_size": 4.6}, "r²SCAN-D4 against ωB97M-V": {"on_each_member's_sign": {"agree": 3, "disagree": 0}, "on_each_pair's_order": {"agree": 3, "disagree": 0}, "mean_difference": -0.273, "mean_absolute_difference_as_percent_of_the_mean_size": 3.3, "mean_absolute_difference_in_changes_between_members_as_percent_of_their_mean_size": 6.6}, "B2GP-PLYP-D3(BJ) against ωB97M-V": {"on_each_member's_sign": {"agree": 3, "disagree": 0}, "on_each_pair's_order": {"agree": 3, "disagree": 0}, "mean_difference": -0.147, "mean_absolute_difference_as_percent_of_the_mean_size": 1.8, "mean_absolute_difference_in_changes_between_members_as_percent_of_their_mean_size": 3.0}, "CCSD(T) against ωB97M-V": {"on_each_member's_sign": {"agree": 3, "disagree": 0}, "on_each_pair's_order": {"agree": 3, "disagree": 0}, "mean_difference": -0.00667, "mean_absolute_difference_as_percent_of_the_mean_size": 0.4, "mean_absolute_difference_in_changes_between_members_as_percent_of_their_mean_size": 2.6}}}, {"quantity": "the peak of the total cross section for ionisation by electrons, in Å²", "methods_and_checks": ["The binary-encounter-Bethe (BEB) model, on PySCF's Hartree–Fock orbitals with its threshold moved to DFT's ionisation energy, or on G₀W₀'s levels from ωB97X-D3(BJ). Both have core potentials beyond Ne. On 13 measured peak cross sections of main-group molecules (etchants, CO2 and halides of Si, Ga, Ge and Sn), BEB on Hartree–Fock's levels is off by a mean of 1.54 Å² (20.6%), and it misses the limits that were set beforehand (20% in values, 50% in their differences, and 85% of those with the right sign). On those 13, BEB on G₀W₀'s levels is off by 22.7%, and misses the limits too. On 7 more (alcohols, oxides of nitrogen and C2H2), which are too few to judge, the two are off by 12.5% and 20.6%, or 16.1% and 19.5% with a rough value for SiMe4."], "members": [{"member": "PH3", "BEB on Hartree–Fock's levels": 4.86, "BEB on G₀W₀'s levels": 5.08}, {"member": "PH2(NMe2)", "BEB on Hartree–Fock's levels": 11.9, "BEB on G₀W₀'s levels": 12.9}, {"member": "P(NMe2)3", "BEB on Hartree–Fock's levels": 26.4, "BEB on G₀W₀'s levels": 30.0}], "agreement": {"BEB on G₀W₀'s levels against BEB on Hartree–Fock's levels": {"on_each_member's_sign": {"agree": 3, "disagree": 0}, "on_each_pair's_order": {"agree": 3, "disagree": 0}, "mean_difference": 1.61, "mean_absolute_difference_as_percent_of_the_mean_size": 11.2, "mean_absolute_difference_in_changes_between_members_as_percent_of_their_mean_size": 15.7}}}, {"quantity": "the mean static electronic polarisability, in Å³", "methods_and_checks": ["ωB97M-V without its VV10 term, in PySCF, with all electrons in x2c-TZVPPall and diffuse functions. The polarisability is the electronic part alone, from the dipole in small static fields. The check that follows covers only the members that are marked as within it. On 16 measured polarisabilities (of hydrides, halides, three metallocenes and OsO4), ωB97M-V is off by a mean of 0.31 Å³ (3.6%), which passes the limit of 6% that was set beforehand, as do its trends."], "members": [{"member": "PH3", "note": "It's within the check.", "ωB97M-V": 4.53}, {"member": "PH2(NMe2)", "ωB97M-V": 9.39}, {"member": "P(NMe2)3", "ωB97M-V": 19.3}]}]}